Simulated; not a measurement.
{"formula": "La3GaCrS7", "space_group": "P6_3", "property": "phonon spectrum", "method": {"name": "harmonic phonons by finite displacements in r²SCAN", "program": "Our DFT code for the forces and phonopy 4.13 for the interpolation, with our own scripts for the force constants and sums", "known_error": "In our tests of r²SCAN, 11 of 136 crystals with a measured structure had an imaginary mode, and in 7 crystals whose lowest mode was at 20i to 73i cm⁻¹, VASP's lay within 9 cm⁻¹ of it."}, "notes": ["The force constants are from frozen waves at 4 distinct wavevectors, on a superlattice that is at least 12 Å across.", "Its magnetic state has less symmetry than its space group, as has any distortion that comes with it, which can split modes, and where it makes two kinds of one named point, the softer is listed.", "The LO–TO splitting is from Born charges and ε∞ found by perturbation theory in our DFT code with PBEsol+U, on the crystal as relaxed in PBEsol+U, with a U of 2.8 eV on Cr, so the longitudinal modes and the highest frequency are less sure than the rest.", "The optical frequencies at Γ are without the shift of the longitudinal modes.", "The zone's boundary is listed only where a wave doubles the cell.", "The dispersion's lines are in the reciprocal axes of the conventional cell, and run from Γ up to the wave that doubles the primitive cell. A point with * is interpolated, which is least sure for the lowest branches, and can make a real mode imaginary. At ζ = 0 the longitudinal modes have their shift for that direction. The moments make some equivalent directions unlike. Each line is only one of those, and its indices don't say which.", "A negative frequency is an imaginary one.", "The remaining notes are on the crystal's structure and ground state.", "r²SCAN can choose the wrong magnetic order, or give one to a crystal that really has none."], "caution": "Some of these results are doubtful; see the notes after them.", "structure": {"cell": {"a": 10.251, "c": 6.046}, "sites": [["La", "6c", 0.1391, 0.3739, 0], ["Ga", "2b", "1/3", "2/3", 0.4188], ["Cr", "2a", 0, 0, 0.2884], ["S", "2b", "1/3", "2/3", 0.7878], ["S", "6c", 0.0858, 0.228, 0.539], ["S", "6c", 0.1, 0.5825, 0.2719]], "relaxed_in": "r²SCAN", "starting_structure": "a guess, made by putting other elements into another crystal's structure, and relaxing or resizing it with learned potentials"}, "values": {"has_imaginary_modes": true, "most_imaginary_frequency_cm-1": -210, "most_imaginary_at": "M", "highest_frequency_cm-1": 390, "optical_frequencies_at_gamma_cm-1": [-207, -207, 52, 71, 71, 74, 74, 76, 79, 82, 82, 86, 100, 100, 100, 100, 115, 115, 127, 127, 135, 138, 140, 140, 149, 155, 155, 165, 172, 181, 183, 183, 189, 193, 195, 195, 199, 199, 209, 209, 214, 214, 214, 214, 221, 221, 234, 239, 239, 246, 250, 250, 257, 258, 258, 258, 265, 275, 275, 290, 290, 333, 333, 341, 343, 344, 344, 381, 382], "highest_longitudinal_frequency_at_gamma_cm-1": 390, "frequencies_at_zone_boundary_cm-1": {"M": [-210, -209, 42, 44, 47, 49, 66, 67, 72, 74, 78, 81, 83, 83, 90, 93, 94, 99, 100, 108, 121, 121, 125, 130, 140, 143, 148, 150, 155, 158, 159, 165, 184, 184, 188, 189, 189, 194, 198, 199, 202, 208, 209, 214, 216, 216, 220, 221, 222, 236, 238, 244, 245, 247, 254, 254, 258, 259, 267, 276, 281, 289, 290, 292, 334, 340, 342, 343, 347, 351, 381, 382], "A": [-131, -131, 55, 55, 59, 59, 71, 71, 73, 74, 78, 78, 88, 93, 99, 99, 104, 104, 107, 110, 122, 122, 128, 128, 137, 141, 141, 155, 155, 158, 165, 172, 176, 176, 183, 186, 187, 187, 187, 191, 191, 211, 211, 216, 216, 225, 225, 228, 229, 238, 240, 240, 242, 250, 250, 254, 258, 258, 267, 271, 277, 277, 284, 284, 335, 335, 338, 338, 342, 343, 387, 388], "L": [-131, -118, 54, 55, 58, 59, 68, 69, 73, 76, 83, 83, 86, 91, 94, 96, 103, 109, 113, 116, 123, 124, 128, 130, 138, 138, 139, 150, 152, 160, 163, 164, 179, 179, 183, 185, 186, 188, 189, 190, 192, 212, 215, 216, 216, 220, 223, 228, 230, 235, 237, 241, 241, 249, 251, 254, 257, 259, 266, 271, 279, 280, 285, 285, 336, 336, 338, 338, 343, 344, 387, 387]}, "dispersion_cm-1": {"(ζ, 0, 0)": {"ζ = 0": [-207, -207, 0, 0, 0, 52, 71, 72, 74, 74, 76, 79, 82, 82, 86, 99, 100, 100, 100, 115, 116, 127, 127, 135, 138, 140, 149, 152, 155, 155, 165, 172, 181, 183, 183, 189, 193, 195, 195, 199, 199, 209, 214, 214, 214, 214, 219, 221, 221, 234, 239, 246, 250, 250, 255, 257, 258, 258, 265, 275, 275, 287, 289, 292, 333, 341, 343, 344, 344, 349, 381, 382], "ζ = 1/4*": [-209, -208, 26, 26, 42, 54, 64, 69, 72, 74, 76, 78, 81, 82, 88, 97, 99, 99, 101, 114, 117, 125, 126, 134, 138, 141, 149, 150, 155, 156, 163, 169, 181, 184, 187, 189, 191, 194, 195, 200, 201, 208, 212, 214, 215, 216, 220, 221, 222, 236, 239, 241, 247, 251, 255, 255, 257, 258, 265, 276, 278, 288, 290, 292, 333, 341, 342, 343, 346, 349, 381, 382], "ζ = 1/2": [-210, -209, 42, 44, 47, 49, 66, 67, 72, 74, 78, 81, 83, 83, 90, 93, 94, 99, 100, 108, 121, 121, 125, 130, 140, 143, 148, 150, 155, 158, 159, 165, 184, 184, 188, 189, 189, 194, 198, 199, 202, 208, 209, 214, 216, 216, 220, 221, 222, 236, 238, 244, 245, 247, 254, 254, 258, 259, 267, 276, 281, 289, 290, 292, 334, 340, 342, 343, 347, 351, 381, 382]}, "(ζ, ζ, 0)": {"ζ = 0": [-207, -207, 0, 0, 0, 52, 71, 72, 74, 74, 76, 79, 82, 82, 86, 99, 100, 100, 100, 115, 116, 127, 127, 135, 138, 140, 149, 152, 155, 155, 165, 172, 181, 183, 183, 189, 193, 195, 195, 199, 199, 209, 214, 214, 214, 214, 219, 221, 221, 234, 239, 246, 250, 250, 255, 257, 258, 258, 265, 275, 275, 287, 289, 292, 333, 341, 343, 344, 344, 349, 381, 382], "ζ = 1/3*": [-210, -209, 42, 51, 54, 54, 60, 61, 71, 75, 76, 82, 83, 83, 90, 98, 98, 98, 102, 110, 111, 122, 125, 126, 145, 146, 146, 152, 153, 157, 158, 163, 185, 185, 186, 190, 191, 193, 200, 200, 201, 205, 212, 213, 215, 218, 221, 221, 222, 238, 239, 240, 245, 245, 252, 255, 258, 259, 268, 279, 280, 290, 290, 290, 333, 340, 341, 347, 348, 348, 381, 382], "ζ = 5/12*": [-210, -209, 42, 48, 49, 52, 62, 67, 71, 75, 77, 79, 82, 85, 90, 95, 96, 100, 101, 108, 117, 122, 125, 128, 143, 144, 148, 150, 155, 157, 158, 164, 184, 185, 188, 189, 190, 194, 198, 200, 202, 207, 211, 213, 215, 217, 221, 221, 222, 237, 238, 242, 245, 247, 253, 255, 258, 259, 267, 277, 281, 289, 290, 291, 333, 340, 341, 345, 347, 350, 381, 382], "ζ = 1/2": [-210, -209, 42, 44, 47, 49, 66, 67, 72, 74, 78, 81, 83, 83, 90, 93, 94, 99, 100, 108, 121, 121, 125, 130, 140, 143, 148, 150, 155, 158, 159, 165, 184, 184, 188, 189, 189, 194, 198, 199, 202, 208, 209, 214, 216, 216, 220, 221, 222, 236, 238, 244, 245, 247, 254, 254, 258, 259, 267, 276, 281, 289, 290, 292, 334, 340, 342, 343, 347, 351, 381, 382]}, "(0, 0, ζ)": {"ζ = 0": [-207, -207, 0, 0, 0, 55, 71, 71, 74, 74, 79, 82, 82, 84, 86, 99, 99, 100, 100, 115, 115, 127, 127, 138, 140, 140, 141, 152, 155, 155, 166, 176, 181, 183, 183, 191, 195, 195, 199, 199, 206, 209, 209, 214, 214, 214, 219, 221, 221, 239, 239, 245, 247, 250, 250, 258, 258, 258, 265, 275, 275, 275, 289, 289, 333, 333, 342, 343, 344, 344, 382, 390], "ζ = 1/4*": [-163, -146, 17, 30, 54, 58, 59, 63, 65, 74, 80, 81, 83, 84, 95, 98, 101, 101, 107, 109, 121, 126, 126, 126, 132, 132, 133, 147, 148, 153, 162, 177, 179, 182, 182, 189, 191, 193, 194, 196, 198, 209, 212, 216, 217, 218, 220, 228, 229, 238, 241, 242, 246, 250, 252, 253, 256, 257, 266, 273, 277, 283, 284, 286, 332, 335, 341, 342, 342, 343, 384, 389], "ζ = 1/2": [-131, -131, 55, 55, 59, 59, 71, 71, 73, 74, 78, 78, 88, 93, 99, 99, 104, 104, 107, 110, 122, 122, 128, 128, 137, 141, 141, 155, 155, 158, 165, 172, 176, 176, 183, 186, 187, 187, 187, 191, 191, 211, 211, 216, 216, 225, 225, 228, 229, 238, 240, 240, 242, 250, 250, 254, 258, 258, 267, 271, 277, 277, 284, 284, 335, 335, 338, 338, 342, 343, 387, 388]}}, "density_of_states": {"bin_width_cm-1": 20, "percent_of_modes": [0, 1, 4, 8, 8, 5, 7, 6, 3, 11, 8, 7, 10, 4, 4, 0, 3, 5, 0, 3], "percent_imaginary": 2.8}, "mean_frequency_cm-1": null, "zero_point_energy_meV_per_atom": null, "vibrational_entropy_J_per_K_mol_atoms": null, "isochoric_heat_capacity_J_per_K_mol_atoms": null}, "ground_state": {"method": "r²SCAN", "program": "our DFT code", "energy_above_hull_meV_per_atom": 0, "magnetic_order": "antiferromagnetic"}, "notes_on_the_results": {"notes": ["Those differ slightly, which adds to the error of any difference between the runs, and can by itself fail a check.", "There are imaginary modes at 4 of the 4 wavevectors that were calculated. The lowest calculated mode is 210i cm⁻¹ at M. It has 99% of its kinetic energy on S, and moves the atoms mostly along c. S moves furthest. So the crystal would distort at 0 K, unless zero-point motion prevents it. Heat can make such a structure stable, which harmonic phonons can't show.", "The sums over the modes don't count as values, since they need every mode to be real. With every imaginary mode, which is 2.8% of all, taken as a real one of the same size, the sums over the zone give a mean frequency of 189 cm⁻¹, a zero-point energy of 35.1 meV per atom, and at 298 K an entropy of 31.6 and a heat capacity of 23.0 J/(K·mol of atoms). The lowest gap in the spectrum runs from 292 to 332 cm⁻¹.", "In a magnet with a gap, an imaginary mode of over half the spectrum's highest frequency may mean that the electrons' calculated state is itself unstable, or nearly so, to another order of charges or orbitals. Its size may then be far off, and it needn't show that the real crystal distorts.", "The forces are those of its calculated antiferromagnetic order at 0 K.", "The remaining notes are on the crystal's structure and ground state.", "In its magnetic order, a distortion shifts atoms by up to 0.01 Å, which is averaged out in the structure that is given.", "Without a U, the gap in r²SCAN of a compound with moments on an open d shell can be several times too narrow."]}, "run_times": {"this_property": ["Our DFT code, r²SCAN single point, 130 runs (spin-polarised): from 70 s (48 atoms, 4×4×4 k-mesh) to 6.8 min (96 atoms, 32 k-points) on 16 vCPUs, summing to 9.0 h.", "Our DFT code, r²SCAN single point, 90 runs (96 atoms, 32 k-points, spin-polarised): 2.9 to 4.2 min each on 32 vCPUs (AMD EPYC), summing to 5.0 h.", "Our DFT code, PBEsol+U single point (48 atoms, 12 k-points, spin-polarised): 35 s on 16 vCPUs (AMD EPYC).", "Our DFT code, PBEsol+U search for the lowest filling of the orbitals (48 atoms, 3 k-points, spin-polarised, light settings): 11 min on 16 vCPUs (AMD EPYC).", "Our DFT code, PBEsol+U search for the lowest filling of the orbitals (48 atoms, 4 k-points, spin-polarised, light settings): 8.2 min on 4 vCPUs (AMD EPYC).", "Our DFT code, PBEsol+U single point, 9 runs (48 atoms, spin-polarised): from 31 s to 3.5 min (both of those: 12 k-points) on 16 vCPUs (AMD EPYC), summing to 17 min.", "Our DFT code, PBEsol+U relaxation, 2 runs (48 atoms, spin-polarised): 94 s (18 k-points, 7 steps) and 3.2 min (3×3×3 k-mesh, 6 steps) on 16 vCPUs (AMD EPYC).", "Our DFT code, PBEsol+U single point with band energies, 2 runs (48 atoms, 48 k-points, spin-polarised): 4.0 min (bands at 53 k-points) and 7.1 min (bands at 106 k-points) on 16 vCPUs (AMD EPYC).", "Our DFT code, PBEsol+U DFPT permittivity and Born charges with their ground state (48 atoms, 3×3×3 k-mesh, further k-points of its own for the field's response, spin-polarised): 12 min on 16 vCPUs (AMD EPYC).", "phonopy, phonon spectrum and thermal properties from given force constants (24 atoms): 9 s on 4 vCPUs (AMD EPYC).", "phonopy, phonon density of states from given force constants (24 atoms): 4 s on 4 vCPUs (AMD EPYC).", "phonopy, phonon dispersion from given force constants (24 atoms): 2 s on 4 vCPUs (AMD EPYC).", "Together these used 319 vCPU-hours."]}}